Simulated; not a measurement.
{"formula": "SrNi4In", "space_group": "F-43m", "property": "electric field gradients and quadrupole couplings", "method": {"name": "r²SCAN", "program": "our DFT code", "known_error": "In our tests on 74 crystals, none a known magnet or with a U, 83 quadrupole couplings lay typically 10% from the measured ones, but small ones can be far off, and in four salts with nearly degenerate d orbitals Fe's Mössbauer splittings were mostly 1.6 to 3 times too large."}, "notes": ["The gradients are for atoms at rest. Vzz is the tensor's principal value of largest size. A coupling is the size of eQVzz/h, for the isotope's tabulated quadrupole moment Q (Stone, IAEA, INDC(NDS)-0833, 2021).", "Spin–orbit coupling is left out, which can move the gradients at and beside In. In our tests it moved some heavy elements' by next to nothing, and Bi's in Bi₂Se₃ by over half.", "The gradient at Ni is less sure than the known error says. In our repeats of gradients over 0.3 × 10²¹ V/m² that passed our other checks, our DFT code's and VASP's sizes differed by over a quarter at 17 of 48 sites of Ni and 12 of 44 of Ir, against 4% of all others.", "The gradients are those of the magnetic state, whose order, uneven filling of the orbitals or slight distortion can give a site a gradient or an asymmetry that the structure's symmetry forbids. Where it makes a site's atoms differ, the largest is given. An NQR line leaves out the hyperfine field of that order, which would split it."], "caution": "The crystal's structure or ground state is in some doubt; see the notes after the results.", "structure": {"cell": {"a": 7.127}, "sites": [["Sr", "4a", 0, 0, 0], ["Ni", "16e", 0.623, 0.623, 0.623], ["In", "4c", 0.25, 0.25, 0.25]], "relaxed_in": "r²SCAN", "starting_structure": "a calculated one from the Alexandria database"}, "values": {"sites": {"Sr": {"Vzz_1e21_V_per_m2": 0.0}, "Ni": {"Vzz_1e21_V_per_m2": -1.38, "asymmetry": 0.0, "Vzz_axis": "along ⟨111⟩", "isotope": "61Ni", "quadrupole_coupling_size_MHz": 5.42, "highest_NQR_line_MHz": 2.71}, "In": {"Vzz_1e21_V_per_m2": 0.0}}}, "ground_state": {"method": "r²SCAN", "program": "our DFT code", "energy_above_hull_meV_per_atom": 167, "magnetic_order": "ferromagnetic"}, "notes_on_the_results": {"notes": ["Among the atoms of Ni, Vzz lies along 4 different directions.", "By Löwdin's projections, Ni's d orbitals hold 8.88 electrons, and dxy + dx²−y² − (dxz + dyz)/2 − dz² is +0.16, with z along the axis of Vzz. These counts move charge from anions to cations, so they compare only between sites with like neighbours, and to about 0.03 electron. A positive imbalance makes Vzz more positive, but uneven p orbitals, which aren't counted, often outweigh it.", "The remaining notes are on the crystal's structure and ground state.", "DFT often gives a metal weak moments that the real one lacks, so this one's may not be real."]}, "run_times": {"this_property": ["Our DFT code, r²SCAN single point with electric field gradients, 2 runs (6 atoms, spin-polarised): 67 s (13×13×13 k-mesh) and 2.0 min (16×16×16 k-mesh) on 4 vCPUs (AMD EPYC).", "Our DFT code, r²SCAN single point (6 atoms, 1,024 k-points, spin-polarised): 59 s on 4 vCPUs (AMD EPYC).", "Together these used 17 vCPU-minutes."]}}